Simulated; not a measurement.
{"formula": "Y2CuGe6", "space_group": "Amm2", "property": "surface energy and work function", "of": {"face": "(0 0 1)", "terminations": ["2 Ge, with 2 Ge at 2.46 Å and Cu at 3.73 Å beneath it as cut", "Y, with Ge at 0.90 Å beneath it as cut"]}, "method": {"name": "r²SCAN on a slab", "program": "dft", "known_error": "In our r²SCAN tests, work functions were 0.2 eV too low on average and up to 0.7 (37 faces of 16 crystals), and five elements' mean surface energies within 21% of measurement; compounds' are untested."}, "notes": ["The surface stress is rough: in our test on one face of a metal, it went from 0.8 to 1.9 N/m with the mesh and the thickness.", "The cut breaks 24.4 Y–Ge (2.99 to 3.00 Å) bonds per nm², for the two new faces together.", "The slab's two sides differ, so its energy and stress are their means, and any pair of numbers is in the order of the terminations.", "The slab is bare and stoichiometric. A learned potential (PET-OMat) chose its cut and starting positions, from which r²SCAN relaxed it, with its middle held. A reconstruction may have been missed, and no other thickness was tried.", "The remaining notes are on the crystal's structure and ground state.", "A real form can lie above another if it is made at high pressure or temperature. DFT can also misrank two forms, as r²SCAN puts rutile above anatase, and hcp Co above bcc."], "caution": "The crystal's structure or ground state is in some doubt; see the notes after the results.", "values": {"mean_surface_energy_J_per_m2": 1.11, "work_function_eV": [4.41, 2.44], "mean_tensile_surface_stress_averaged_over_directions_N_per_m": 0.5, "outer_atoms_move_out_from_slab_middle_A": [{"Ge": 0.05}, {"Y": -0.3}]}, "structure": {"cell": {"a": 4.095, "b": 4.008, "c": 21.331}, "sites": [["Y", "2a", 0, 0, 0], ["Y", "2a", 0, 0, 0.3346], ["Cu", "2b", 0.5, 0, 0.5563], ["Ge", "2a", 0, 0, 0.6155], ["Ge", "2a", 0, 0, 0.7307], ["Ge", "2b", 0.5, 0, 0.1162], ["Ge", "2b", 0.5, 0, 0.2319], ["Ge", "2b", 0.5, 0, 0.4479], ["Ge", "2b", 0.5, 0, 0.8767]], "relaxed_in": "r²SCAN", "starting_structure": "a calculated one from the Materials Project", "slab": {"atoms": 9, "thickness_A": 10.7, "surface_cell": {"a": 4.01, "b": 4.1, "gamma": 90.0}}}, "ground_state": {"method": "r²SCAN", "program": "dft", "energy_above_hull_meV_per_atom": 67, "magnetic_order": "none"}, "notes_on_the_results": {"notes": ["The remaining notes are on the crystal's structure and ground state.", "The crystal lies 67 meV per atom above another structure of this formula, one built by analogy with a form of Dy₂PdGe₆, in space group Cmce."]}, "run_times": {"this_property": ["The learned potential PET-OMat, first guess at the structure, which DFT may not use (9 atoms): 16 s on 4 vCPUs (AMD EPYC).", "The learned potential PET-OMat, screening and relaxations of candidate slabs, 4 runs (at most 112 atoms): from 26 s (1 face) to 6.6 min (14 faces) on 16 vCPUs, summing to 8.5 min.", "r²SCAN relaxation in a fixed cell, 4 runs (cell with vacuum): from 12 s (9 atoms, 81 k-points, 4 steps) to 3.9 min (54 atoms, 20 k-points, 7 steps) on 16 vCPUs (AMD EPYC), summing to 8.0 min.", "r²SCAN single point, 7 runs: from 28 s (9 atoms, 1,120 k-points) to 2.2 min (27 atoms, 70 k-points, cell with vacuum) on 16 vCPUs (AMD EPYC), summing to 8.2 min.", "r²SCAN single point (9 atoms, 196 k-points, cell with vacuum): 40 s on 4 vCPUs (AMD EPYC).", "Together these used 6.6 vCPU-hours.", "These runs were for 4 cuts of its faces together."]}}